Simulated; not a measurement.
{"material": "LuOs2Si2", "structure_type": "space group I4/mmm", "space_group": "I4/mmm (139)", "method": "Plane-wave PAW DFT, on a perfect, fully ordered crystal. r²SCAN, PBEsol and RPBE each relaxed it at 0 K within its space group, and searched its primitive cell for a lower electronic or magnetic state. Each keeps its own lattice. The main method is r²SCAN, whose lattice and moments any further method takes, with no such search. Spin–orbit coupling is left out unless it's named. The linearised Boltzmann equation was solved with harmonic phonons and their couplings from density-functional perturbation theory. It leaves out thermal expansion, anharmonicity, defects, and scattering by other electrons or by spins. A mean resistivity is that of the mean conductivity. A mean free path is the Fermi surface's ρλ over the resistivity, unless it's weighted by the current.", "lab_check": "This method missed its lab check. At room temperature the main method differed from the measured phonon-limited resistivities of 10 compounds by a factor of 1.6 on average (7 too low). Studies of one compound can differ by 70%. It differed from 16 less certain values, most of which include defects' resistance, by a factor of 1.9 on average (15 too low).", "conventional_cell_by_method": {"r²SCAN": {"a_A": 4.1442, "c_A": 9.4792}, "PBEsol": {"a_A": 4.1045, "c_A": 9.533}, "RPBE": {"a_A": 4.1756, "c_A": 9.6386}}, "primitive_cell_in_r²SCAN": {"vectors_A": [[-2.0721, 2.0721, 4.7396], [2.0721, -2.0721, 4.7396], [2.0721, 2.0721, -4.7396]], "fractional_sites": [["Lu", 0.0, 0.0, 0.0], ["Os", 0.75, 0.25, 0.5], ["Os", 0.25, 0.75, 0.5], ["Si", 0.3723, 0.3723, 0.0], ["Si", 0.6277, 0.6277, 0.0]]}, "by_method": {"r²SCAN": {"resistivity_uohm_cm": {"295 K": {"along a": 21.5, "along c": 17.4, "mean": 19.9}, "373 K": {"along a": 28.0, "along c": 22.6, "mean": 25.9}, "673 K": {"along a": 52.8, "along c": 42.8, "mean": 49.0}}, "at_295_K": {"mean_free_path_nm": {"along a": 6.23, "along c": 5.56}, "current_weighted_mean_free_path_nm": {"along a": 6.84, "along c": 5.92}}, "on_the_0_K_Fermi_surface": {"electron_phonon_coupling": 0.382, "transport_coupling": {"along a": 0.402, "along c": 0.43}, "log_mean_phonon_meV": 15.6, "squared_plasma_energy_eV2": {"along a": 20.1, "along c": 27.6}}}, "PBEsol": {"resistivity_uohm_cm": {"295 K": {"along a": 18.2, "along c": 14.5, "mean": 16.8}, "373 K": {"along a": 23.7, "along c": 18.8, "mean": 21.8}, "673 K": {"along a": 44.8, "along c": 35.6, "mean": 41.3}}, "at_295_K": {"mean_free_path_nm": {"along a": 6.88, "along c": 6.29}, "current_weighted_mean_free_path_nm": {"along a": 7.47, "along c": 6.6}}, "on_the_0_K_Fermi_surface": {"electron_phonon_coupling": 0.358, "transport_coupling": {"along a": 0.361, "along c": 0.392}, "log_mean_phonon_meV": 15.2, "squared_plasma_energy_eV2": {"along a": 21.5, "along c": 30.2}}}, "RPBE": {"resistivity_uohm_cm": {"295 K": {"along a": 21.5, "along c": 17.6, "mean": 20.0}, "373 K": {"along a": 27.9, "along c": 22.9, "mean": 26.0}, "673 K": {"along a": 52.9, "along c": 43.5, "mean": 49.3}}, "at_295_K": {"mean_free_path_nm": {"along a": 6.21, "along c": 5.48}, "current_weighted_mean_free_path_nm": {"along a": 6.83, "along c": 5.82}}, "on_the_0_K_Fermi_surface": {"electron_phonon_coupling": 0.366, "transport_coupling": {"along a": 0.375, "along c": 0.407}, "log_mean_phonon_meV": 14.9, "squared_plasma_energy_eV2": {"along a": 18.9, "along c": 25.9}}}, "r²SCAN with spin–orbit coupling": {"resistivity_uohm_cm": {"295 K": {"along a": 27.2, "along c": 22.1, "mean": 25.3}, "373 K": {"along a": 35.1, "along c": 28.6, "mean": 32.7}, "673 K": {"along a": 64.7, "along c": 53.2, "mean": 60.4}}, "at_295_K": {"mean_free_path_nm": {"along a": 5.18, "along c": 4.66}, "current_weighted_mean_free_path_nm": {"along a": 5.73, "along c": 4.96}}, "on_the_0_K_Fermi_surface": {"electron_phonon_coupling": 0.425, "transport_coupling": {"along a": 0.451, "along c": 0.467}, "log_mean_phonon_meV": 15.4, "squared_plasma_energy_eV2": {"along a": 17.9, "along c": 23.2}}}}, "mean_resistivity_at_295_K": {"range_across_methods_as_percent_of_their_mean": 41.0, "over_copper's_in_the_same_functional": {"r²SCAN": 12.0, "PBEsol": 10.3, "RPBE": 10.7, "r²SCAN with spin–orbit coupling": 15.2}}, "convergence_in_r²SCAN_at_295_K": {"meshes": {"electrons": [20, 20, 20], "phonons": [4, 4, 4], "scattering": [16, 16, 16]}, "compared_with": {"electrons": [30, 30, 30], "phonons": [6, 6, 6], "scattering": [24, 24, 24]}, "largest_change_of_the_resistivity_along_an_axis_percent": -0.1}, "run_times": ["r²SCAN relaxation of the crystal, with a search for lower electronic states, in the DFT code (5 atoms): 460 s on 32 vCPUs (Intel Xeon).", "PBEsol relaxation of the crystal, with a search for lower electronic states, in the DFT code (5 atoms): 132 s on 32 vCPUs (AMD EPYC).", "RPBE relaxation of the crystal, with a search for lower electronic states, in the DFT code (5 atoms): 297 s on 32 vCPUs (AMD EPYC 9755).", "r²SCAN phonons and phonon-limited resistivity, in the DFT code (5 atoms): 1,735 s on 32 vCPUs (AMD EPYC).", "PBEsol phonons and phonon-limited resistivity, in the DFT code (5 atoms): 141 s on one H100.", "RPBE phonons and phonon-limited resistivity, in the DFT code (5 atoms): 1,309 s on 32 vCPUs (AMD EPYC 9755).", "r²SCAN with spin–orbit coupling phonons and phonon-limited resistivity, in the DFT code, 2 runs (5 atoms): 590 to 609 s each on one H100.", "r²SCAN phonons and phonon-limited resistivity, in the DFT code, 2 runs (5 atoms): 161 to 955 s each on one H100.", "PBEsol phonons and phonon-limited resistivity, in the DFT code (5 atoms): 970 s on 32 vCPUs (AMD EPYC).", "RPBE phonons and phonon-limited resistivity, in the DFT code (5 atoms): 101 s on one H100."]}